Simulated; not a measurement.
{"formula": "CsPmMgTe3", "space_group": "P2_1/m", "property": "effective masses", "method": {"name": "r²SCAN+rVV10 without spin–orbit coupling or phonons, as the bare bands' conductivity masses, averaged over each edge's carriers at 300 K", "program": "Our DFT code and BoltzTraP2 26.3.1", "known_error": "We have no test with 4f electrons in the core, and in our tests against HSE06 with spin–orbit coupling, r²SCAN's mean masses were 8% off for the electrons of 12 semiconductors and 13% off for the holes of nine, which were mostly too light."}, "notes": ["A carrier's mass is the harmonic mean over directions.", "The distance to the next band is the least at one k-point, among the states within 0.1 eV of the edge.", "Spin–orbit coupling on its heavy atoms can change the masses markedly.", "Real 4f levels, which are left out, can lie within the gap, and then take the place of a band edge.", "The remaining notes are on the crystal's structure and ground state.", "Pm is calculated as trivalent, with its 4f electrons held in the core, so their moment and levels are left out. Its PAW file is pslibrary's, regenerated with an added f projector that was set by agreement with VASP.", "The gap in r²SCAN+rVV10 is typically 20 to 30% too narrow, by our tests.", "With spin–orbit coupling a gap in r²SCAN+rVV10 is usually too narrow, so it needn't be nearer the real one than the gap without.", "The ground state's values with spin–orbit coupling are our DFT code's without it, plus the changes that VASP finds in r²SCAN, since our DFT code can't add it with our PAW files that hold 4f electrons in the core."], "caution": "The crystal's structure or ground state is in some doubt; see the notes after the results.", "values": {"electron_mass_mₑ": 0.56, "electron_masses_by_direction_mₑ": {"along b": 0.26, "at 2° from a": 0.8, "at 2° from the normal to the ab plane": 5.4}, "electron_density_of_states_mass_mₑ": 0.86, "effective_density_of_conduction_states_at_300_K_per_cm3": 2e+19, "conduction_bottom_at": "Γ", "distance_to_the_next_conduction_band_eV": 0.4, "hole_mass_mₑ": 0.91, "hole_masses_by_direction_mₑ": {"along b": 0.53, "at 20° from the normal to the bc plane": 0.92, "at 20° from c": 3.1}, "hole_density_of_states_mass_mₑ": 1.8, "effective_density_of_valence_states_at_300_K_per_cm3": 6.1e+19, "valence_top_at": "Γ", "distance_to_the_next_valence_band_eV": 0.0}, "structure": {"cell": {"a": 10.154, "b": 4.586, "c": 10.888, "beta": 109.33}, "sites": [["Cs", "2e", 0.2173, 0.25, 0.2471], ["Pm", "2e", 0.6725, 0.25, 0.1312], ["Mg", "2e", 0.083, 0.25, 0.6115], ["Te", "2e", 0.1118, 0.25, 0.8707], ["Te", "2e", 0.5245, 0.25, 0.834], ["Te", "2e", 0.7958, 0.25, 0.4566]], "relaxed_in": "r²SCAN+rVV10", "starting_structure": "a calculated one from the Alexandria database"}, "ground_state": {"method": "r²SCAN+rVV10", "program": "our DFT code", "energy_above_hull_meV_per_atom": 13, "magnetic_order_without_4f_moments": "none"}, "notes_on_the_results": {"notes": ["The remaining notes are on the crystal's structure and ground state.", "The ground state's band edges weren't searched for again with spin–orbit coupling, so its gap with that may be too wide."]}, "run_times": {"this_property": ["Our DFT code, r²SCAN+rVV10 single point with band energies, 6 runs (12 atoms, 24 k-points): from 13 s (bands at 39 k-points) to 70 s (bands at 320 k-points) on 16 vCPUs (Intel Xeon), summing to 3.6 min.", "BoltzTraP2, band interpolation and Boltzmann transport (12 atoms, 6 bands, 769 irreducible k-points): 18 s on 4 vCPUs (AMD EPYC).", "Together these used 58 vCPU-minutes."]}}